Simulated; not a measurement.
{"formula": "Ca4PtAu", "space_group": "P4/mmm", "property": "Mössbauer parameters", "of": {"nucleus": "197Au"}, "method": {"name": "r²SCAN", "program": "dft", "known_error": "Those of linear gold(I) were 11 to 38% too small, and those of square-planar gold(III) up to 1.9 mm/s off, most of all where the measured one is near zero."}, "notes": ["Spin–orbit coupling is left out, which can move the gradients at and beside Pt and Au. In our tests it moved some heavy elements' by next to nothing, and Bi's in Bi₂Se₃ by over half.", "The line was fitted to shifts from −1.47 to +2.45 mm/s, so one outside that range may be further off."], "values": {"sites": {"Au": {"isomer_shift_mm_per_s": null, "quadrupole_splitting_mm_per_s": -0.33, "Vzz_1e21_V_per_m2": -3.11, "asymmetry": 0, "Vzz_axis": "along c"}}}, "structure": {"cell": {"a": 4.984, "c": 7.089}, "sites": [["Ca", "4i", 0, 0.5, 0.2423], ["Pt", "1a", 0, 0, 0], ["Au", "1d", 0.5, 0.5, 0.5]], "relaxed_in": "r²SCAN", "starting_structure": "a calculated one from the Alexandria database"}, "ground_state": {"method": "r²SCAN", "program": "dft", "energy_above_hull_meV_per_atom": 46, "magnetic_order": "none"}, "notes_on_the_results": {"notes": ["The parameters are for atoms at rest. Velocities are for the γ ray of 77.3 keV. The splitting has the sign of eQVzz, for the ground level's tabulated quadrupole moment Q of +547 mb (Stone, IAEA, INDC(NDS)-0833, 2021).", "At Au the isomer shift comes out as +7.54 mm/s.", "By Löwdin's projections in the DFT code, Au's d orbitals hold 9.69 electrons, and dxy + dx²−y² − (dxz + dyz)/2 − dz² is +0.01, with z along the axis of Vzz. These counts move charge from anions to cations, so they compare only between sites with like neighbours, and to about 0.03 electron. A positive imbalance makes Vzz more positive, but uneven p orbitals, which aren't counted, often outweigh it.", "The isomer shift is against a source in Pt, from the density at the nucleus by a straight line that is fitted to the measured shifts of 12 sites. It misses those by nearly a fifth of their range, so the shift isn't given as a value."]}, "run_times": {"this_property": ["r²SCAN single point with electric field gradients (6 atoms, 2,268 k-points): 66 s on 4 vCPUs (Intel Xeon).", "r²SCAN single point with electric field gradients on a coarser k-mesh as a check (6 atoms, 1,134 k-points): 44 s on 4 vCPUs (Intel Xeon).", "r²SCAN single point (6 atoms, 490 k-points): 15 s on 4 vCPUs (AMD EPYC).", "Together these used 8.3 vCPU-minutes."]}}